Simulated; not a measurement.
{"formula": "K2YbMoO4(PO4)", "space_group": "Ibca", "property": "relaxed structure and formation energy", "method": {"name": "r²SCAN", "program": "dft", "known_error": "On oxides and halides in our tests, it missed measured formation enthalpies by 0.07 eV per atom and volumes by 1% on average. Its competing phases and elements may have used any of our builds. Put on one zero, their energies agreed within 0.13 meV per atom in nine of ten, but about one magnetic run in fifty ended in another state."}, "notes": ["A learned potential took the relaxation's first steps, and DFT finished it. No distortion of lower symmetry was looked for, except any that an order of spins or orbitals brings, so the crystal may be unstable against one.", "The values with spin–orbit coupling rest on a further run, with no atom moved and the spins started along c. All the others leave it out.", "The hull is built from a list of measured and predicted phases of these elements, in the same method. Most of those were relaxed by a learned potential and then loosely by DFT, which in a few left the potential's cell as it was.", "In our tests the cohesive energies of 22 transition metals missed by 0.4 eV per atom on average, and a compound carries its elements' errors in proportion.", "A label such as O1 counts that element's sites, in the structure's order.", "Our list of phases has no other structure of this formula, so none was compared.", "r²SCAN binds trivalent Yb too weakly, by about 0.6 eV for each Yb atom beyond its usual error, and divalent YbCl₂ by 0.4, in our tests against measurement. It also puts Yb's filled 4f levels too high, which narrows the gap of a compound of divalent Yb or closes it.", "Beside the open 4f shell of trivalent Ce, Eu or Yb, the gap in r²SCAN usually opens at the 4f levels, and was 4 to 8 times too narrow in our tests on five oxides.", "With spin–orbit coupling a gap in r²SCAN is usually too narrow, so it needn't be nearer the real one than the gap without.", "r²SCAN can choose the wrong magnetic order, or give one to a crystal that really has none."], "caution": "Some of these results are doubtful; see the notes after them.", "values": {"formation_energy_eV_per_atom": -2.672, "energy_above_hull_meV_per_atom": 0, "cohesive_energy_eV_per_atom": 5.4, "band_gap_eV": 0.99, "gap_is_direct": true, "least_direct_gap_eV": 0.99, "density_g_per_cm3": 4.16, "volume_Å3_per_atom": 15.53, "magnetic_order": "ferromagnetic", "kind_of_order_is_decided_in_this_method": false, "net_moment_μB_per_formula_unit": 1.0, "formation_energy_with_spin_orbit_eV_per_atom": -2.681, "band_gap_with_spin_orbit_eV": 0.79, "dimensions_of_bonding": 3, "is_polar": false, "nearest_neighbours_Å": {"P–O": 1.53, "Mo–O": 1.75, "Yb–O": 2.25, "K–O": 2.69}, "neighbours": {"K": "8 O at 2.69 to 3.10 Å", "Yb": "8 O at 2.25 to 2.42 Å", "Mo": "4 O (2 at 1.75 and 2 at 1.79 Å) [MoO₄ tetrahedron]", "P": "4 O (2 at 1.53 and 2 at 1.55 Å)", "O1": "1 Mo at 1.75 Å and 3 K (1 at 2.69, 1 at 2.91 and 1 at 3.10 Å)", "O2": "1 P at 1.55 Å, 2 Yb at 2.25 and 2.42 Å and 1 K at 3.04 Å", "O3": "1 Mo at 1.79 Å, 1 Yb at 2.30 Å and 2 K at 2.89 and 3.08 Å", "O4": "1 P at 1.53 Å, 1 Yb at 2.36 Å and 2 K at 2.69 and 2.73 Å"}, "shortest_distances_of_other_pairs_Å": {"K–P": 3.41, "Yb–Mo": 3.75, "K–Mo": 3.79, "K–Yb": 3.79, "Yb–Yb": 3.86, "K–K": 3.94}, "lowest_mixture_of_other_formulas": [{"formula": "K2MoO4", "space_group": "C2/m", "share_of_atoms": 0.538, "formation_energy_eV_per_atom": -2.282, "structure_is_from": "the Materials Project"}, {"formula": "YbPO4", "space_group": "I4_1/amd", "share_of_atoms": 0.462, "formation_energy_eV_per_atom": -3.079, "structure_is_from": "the Materials Project"}], "energy_above_that_mixture_meV_per_atom": -22}, "structure": {"cell": {"a": 6.822, "b": 12.049, "c": 19.653}, "sites": [["K", "16f", 0.032, 0.0816, 0.1562], ["Yb", "8d", 0.25, 0.3251, 0], ["Mo", "8e", 0, 0.25, 0.3364], ["P", "8d", 0.25, 0.0696, 0], ["O", "16f", 0.0565, 0.1345, 0.7858], ["O", "16f", 0.0756, 0.151, 0.0081], ["O", "16f", 0.211, 0.221, 0.3873], ["O", "16f", 0.2304, 0.007, 0.5617]], "relaxed_in": "r²SCAN", "before_relaxation": {"source": "a calculated one from the Materials Project", "space_group": "Ibca", "cell": {"a": 6.989, "b": 12.388, "c": 20.094}, "sites": [["K", "16f", 0.0252, 0.0831, 0.1573], ["Yb", "8d", 0.25, 0.3199, 0], ["Mo", "8e", 0, 0.25, 0.3359], ["P", "8d", 0.25, 0.0677, 0], ["O", "16f", 0.0488, 0.1337, 0.7856], ["O", "16f", 0.0754, 0.1436, 0.0092], ["O", "16f", 0.2097, 0.2246, 0.3864], ["O", "16f", 0.2301, 0.0054, 0.5618]]}}, "notes_on_the_results": {"notes": ["The lowest orders that were compared lie within 1 meV per magnetic atom of each other, so in this method the crystal would order only below about 10 K, if at all, unless other pairs of spins couple more strongly.", "Through its 8 O, Yb shares edges with 2 Yb and 2 P, and corners with 2 Mo and 2 P. Through its 4 O, Mo shares corners with 2 Yb. Through its 4 O, P shares edges with 2 Yb, and corners with 2 Yb. That count leaves out K.", "The formation energy is relative to bcc K, fcc Yb, bcc Mo, black P (measured enthalpies usually start from red P or else from white P, which lies higher) and O₂ molecules.", "The relaxed crystal is itself among the listed phases, one from the Materials Project, and the Materials Project or the COD lists a sample in its space group.", "The magnetic order is undecided, since the lowest states are too close to rank with confidence.", "The gap depends on the order: in r²SCAN and on the same k-points, another state, with opposed spins and no net moment, has a gap that is 0.06 eV wider.", "The band gap is direct, at a point near k = (0.26, 0, 0.11). Both edges of the gap belong to the minority spin. The valence bands are as high at the zone-boundary point k = (0, 0, 1), to within 0.01 eV. The conduction bands are as low at a point near k = (0.33, 0.47, 0.22), to within 0.01 eV. Here k is in the reciprocal axes of the conventional cell.", "Its band edges weren't searched for again with spin–orbit coupling, so its gap with that may be too wide."]}, "run_times": {"relaxation_and_ground_state": ["The learned potential PET-MAD, first guess at the structure, which DFT may not use (52 atoms): 28 s on 4 vCPUs (AMD EPYC).", "r²SCAN single point, 20 runs: from 14 s (52 atoms, 24 k-points, light settings) to 96 s (52 atoms, 72 k-points, spin-polarised) on 16 vCPUs (AMD EPYC), summing to 18 min.", "r²SCAN relaxation (52 atoms, 24 k-points, spin-polarised, 7 steps): 51 s on 16 vCPUs (AMD EPYC).", "r²SCAN single point with band energies, 3 runs (52 atoms, spin-polarised): from 52 s (24 k-points, bands at 18 k-points) to 1.7 min (48 k-points, bands at 43 k-points) on 16 vCPUs (AMD EPYC), summing to 4.2 min.", "r²SCAN+SOC single point with band energies (52 atoms, 24 k-points, bands at 18 k-points): 3.0 min on 16 vCPUs (AMD EPYC).", "Together these used 7.1 vCPU-hours."]}}